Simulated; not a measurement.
{"formula": "Ag3InF6", "space_group": "R-3c", "property": "refractive index and optical absorption", "method": {"name": "r²SCAN by independent particles, moved to HSE06's gap, without excitons, local fields, phonons or spin–orbit coupling", "program": "dft", "known_error": "In our tests on 54 crystals with direct gaps over 1.2 eV, it missed the refractive index measured below the gap by 3% on average, while Abbe numbers were about a quarter too high, and absorption near the edge was often only half the measured."}, "notes": ["The onsets share the error of HSE06's gap. In our tests on 80 compounds of Cu or Ag, HSE06 missed the measured gap by 0.35 eV on average, and was usually too narrow.", "The remaining notes are on the crystal's structure and ground state.", "r²SCAN puts Cu's and Ag's filled d levels too high, so such a compound's gap is typically 1 to 2 eV too narrow, and can close."], "caution": "Some of these results are doubtful; see the notes after them.", "values": {"refractive_index_at_long_wavelengths": 1.62, "electronic_permittivity": 2.64, "refractive_index_at_589_nm": 1.65, "refractive_index_at_589_nm_by_polarisation": {"across c": 1.65, "along c": 1.64}, "birefringence_at_long_wavelengths": 0.003, "birefringence_at_589_nm": 0.008, "abbe_number": 31, "onset_of_direct_absorption_at_1_per_μm_eV": 3.41, "onset_above_band_gap_eV": 0.56, "onset_of_direct_absorption_at_10_per_μm_eV": 6.21, "direct_absorption_at_589_nm_per_μm": 0, "efficiency_of_an_ideal_solar_cell_0.5_μm_thick_by_direct_absorption_percent": 2.4}, "structure": {"cell": {"a": 9.885, "c": 11.157}, "sites": [["Ag", "18e", 0.2243, 0, 0.25], ["In", "6b", 0, 0, 0], ["F", "36f", -0.0033, 0.1652, 0.6138]], "relaxed_in": "r²SCAN", "starting_structure": "a calculated one from the Open Quantum Materials Database"}, "ground_state": {"method": "r²SCAN", "program": "dft", "energy_above_hull_meV_per_atom": 33, "magnetic_order": "none"}, "notes_on_the_results": {"notes": ["Every transition is moved up by 1.53 eV, which makes the least direct gap 2.85 eV, as in HSE06. That is also its band gap.", "The transition across r²SCAN's least direct gap, at Γ, is forbidden or nearly so: its Kane energy 2|p|²/m is under 0.01 eV. No transition at that point up to 3.0 eV higher has a mean Kane energy of 1 eV.", "Direct absorption that is under 1 per μm, but can still matter in a thick piece, begins at the least direct gap of 2.85 eV.", "Some polarisation reaches 1 per μm at 3.30 eV, and at 3.47 eV all of them do, a spread of 0.18 eV. By axis, it is first reached at 3.30 eV across c and 3.47 eV along c.", "Sunlight (AM1.5G) offers 2.7 mA/cm² above the band gap of 2.85 eV, of which a film 500 nm thick on a mirror, with no reflection at its front, absorbs 1.0. With only the radiative loss of a perfect absorber with that gap, a film's efficiency would be 2.4%. That is as uncertain as the absorption near the edge.", "The shift exceeds the gap that it corrects, so the strength of the absorption near the edge is uncertain.", "Spin–orbit coupling, which is left out, narrows the band gap by 0.09 eV, and may move the onsets by as much.", "The remaining notes are on the crystal's structure and ground state.", "Another structure of this formula, one from the Materials Project in space group P2_1/c, lies 20 meV per atom below the crystal."]}, "run_times": {"this_property": ["HSE06 single point with band energies (20 atoms, 54 k-points, bands at 3 k-points): 42 s on 16 vCPUs (AMD EPYC).", "r²SCAN single point with independent-particle optics, 2 runs (20 atoms, 54 k-points): 18 s (1 k-point for the optics, 27 empty bands) and 9.4 min (65 empty bands) on 4 vCPUs (AMD EPYC).", "Together these used 50 vCPU-minutes."]}}